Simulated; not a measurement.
{"formula": "FeNi2", "space_group": "I4_1/amd", "property": "optical response and colour of a metal", "method": {"name": "r²SCAN", "program": "dft", "known_error": "In our tests on 21 metals, its reflectance near 633 nm missed the measured one by 4 percentage points in the median, but by 19 to 28 in copper, TiN and AuAl₂, and in an earlier test by 38 in VN."}, "notes": ["The spectrum is that of independent particles, without local fields or spin–orbit coupling. The free electrons' damping isn't calculated, but taken as 0.1 eV. The transitions between bands are smeared by 0.1 eV, and their lifetimes, which would smooth peaks and dips, are left out.", "A reflectance is a flat surface's at normal incidence, and the colour is that of its mirror reflection in daylight. They and ε are means over polarisations. The film is free-standing and has that mean ε, and the sunlight is AM1.5G. The sphere is far smaller than the wavelength, and a value for a range is a mean over photon energy.", "These are the figures of the magnetic order that is given, and can change much with that order. The plasma energy and colour can be far off if the moments are false.", "The lowest plasmon is taken as the first energy at which ε₁ rises through zero with an ε₂ under 2, or under 5 if that zero is sharp. The strongest peak of energy loss can lie far higher. Over 8 eV ε₁ often grazes zero, so the plasmon can be many eV wide, and another zero could have counted. Its energy hasn't been tested against measurement.", "The remaining notes are on the crystal's structure and ground state.", "r²SCAN puts the magnetic metals Cr, Fe and Co too low in energy beside many of their compounds, so one that has been made can seem unstable, most of all where that element is among its competing phases.", "r²SCAN can give a metal moments that are too large, or that the real one lacks, and can choose the wrong order."], "values": {"unscreened_plasma_energy_of_free_electrons_eV": 6.32, "least_unscreened_plasma_energy_over_polarisations_eV": 6.22, "polarisation_of_plasmon_and_onset": "none, as they are those of the mean ε", "lowest_plasmon_eV": 12.11, "interband_onset_eV": null, "reflectance_percent": {"450 nm": 64, "550 nm": 65, "633 nm": 64, "650 nm": 64}, "permittivity_at_633_nm": {"ε1": -6.1, "ε2": 31}, "interband_ε2": {"0.5 eV": 25, "0.75 eV": 27, "1 eV": 30, "1.25 eV": 26, "1.5 eV": 26, "2 eV": 30, "3 eV": 16, "5 eV": 4.8}, "plasmonic_quality_−ε1/ε2_at_633_nm": 0.2, "colour_CIELAB": {"L*": 84, "a*": -1, "b*": 1, "C*": 1}, "sunlight_absorbed_by_an_opaque_piece_percent": 33, "daylight_through_a_10_nm_film_percent": 15, "width_of_hyperbolic_range_eV": 0.0, "absorption_of_a_small_sphere_in_water_um2_per_um3": {"400 to 700 nm": 12, "700 to 1350 nm": 4.6}, "mean_interband_ε2_from_800_to_2500_nm": 27}, "structure": {"origin_choice": 2, "cell": {"a": 3.523, "c": 21.236}, "sites": [["Fe", "8e", 0, 0.25, 0.2932], ["Ni", "8e", 0, 0.25, 0.125], ["Ni", "8e", 0, 0.25, 0.7921]], "relaxed_in": "r²SCAN", "starting_structure": "a calculated one from the Alexandria database"}, "ground_state": {"method": "r²SCAN", "program": "dft", "energy_above_hull_meV_per_atom": 15, "magnetic_order": "ferromagnetic"}, "notes_on_the_results": {"notes": ["The free electrons' plasma energy is 6.32 eV (6.4 across c and 6.2 along c). With the transitions between bands, the lowest plasmon lies at 12.11 eV, where the mean ε₁ rises through zero and ε₂, with the free electrons' part, is 1.8.", "Up to 8 eV, the mean ε₂ of the transitions between bands has local peaks of 31 at 1.8 eV and 4.9 at 7.0 eV. It is already over 1 at 0.3 eV, the lowest energy that is looked at, so no onset is given. A clear window, in which it stays under 1 just above the plasmon, is looked for only where the plasmon lies under 5 eV.", "The absorption of a small sphere of it in water has no strong, clear peak between 0.5 and 5 eV, but rises to 110 μm² per μm³ by 5 eV. The sphere's plasmon needs ε₁ near −3.5 and a small ε₂.", "From 1.52 eV to 1.62 eV, ε₁ is negative for one polarisation and positive for another. But to count as hyperbolic it has to be larger in size than ε₂ in both, and no such range is 0.05 eV wide. Within that stretch it comes nearest at 1.56 eV, where ε is 0.26 + 29i across c and −1.9 + 29i along c."]}, "run_times": {"this_property": ["r²SCAN single point with independent-particle optics (12 atoms, 675 k-points, 104 empty bands, spin-polarised): 34 min on 16 vCPUs (AMD EPYC)."]}}